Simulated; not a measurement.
{"formula": "Sr8MgPd2", "space_group": "C2/m", "property": "Bader charges", "method": {"name": "r²SCAN, with Bader's analysis of the density", "program": "our DFT code", "known_error": "In our tests on over 100 crystals, our DFT code's and VASP's mean charges of an element differed by 0.01 e in the median, and by about 0.3 e at most, in perchlorates, where our DFT code's match a calculation with all the electrons."}, "notes": ["Sites are numbered by element in the order of the structure's list, and are given only where an element's atoms differ by 0.05 e or more.", "A Bader charge is not an oxidation state: in a salt it's usually smaller, and in an alloy it also counts how the atoms share the space.", "Our own script averages the atoms' charges, and gives any maximum of the density on a bond between two like atoms of a non-metal or metalloid to those atoms.", "Electrons between the atoms, as in an electride, count as an atom's unless the density has a maximum there."], "structure": {"cell": {"a": 9.853, "b": 14.545, "c": 6.321, "beta": 102.47}, "sites": [["Sr", "4g", 0, 0.2494, 0], ["Sr", "4i", 0.3827, 0, 0.2099], ["Sr", "8j", 0.1959, 0.1344, 0.5841], ["Mg", "2a", 0, 0, 0], ["Pd", "4h", 0, 0.3137, 0.5]], "relaxed_in": "r²SCAN", "starting_structure": "a calculated one from the Alexandria database"}, "values": {"mean_charges_e": {"Sr": 0.93, "Mg": -2.21, "Pd": -2.61}, "charges_of_unlike_sites_e": {"Sr1": 0.99, "Sr2": 0.87, "Sr3": 0.93}, "mean_basin_volumes_Å3": {"Sr": 31.3, "Mg": 77.3, "Pd": 57.2}}, "ground_state": {"method": "r²SCAN", "program": "our DFT code", "energy_above_hull_meV_per_atom": 81, "magnetic_order": "none"}, "repeats": [{"of": "Bader's analysis", "report": ["The program critic2 divided VASP's r²SCAN density of our DFT code's structure among the atoms by Bader's method.", "Bader charges, in e, as each element's mean: Sr +0.92, Mg −2.18 and Pd −2.58.", "Where an element's atoms differ, their charges by site are: Sr1 +0.97, Sr2 +0.86 and Sr3 +0.92."]}], "run_times": {"this_property": ["Our DFT code, r²SCAN single point with Bader charges (11 atoms, 200 k-points): 15 s on 16 vCPUs (AMD EPYC)."]}}